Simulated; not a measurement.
{"formula": "KAl3(SO4)2(OH)6", "space_group": "R-3m", "property": "the elastic constants, and the bulk, shear and Young's moduli", "method": {"name": "small strains, starting from the crystal as relaxed in revTPSS", "program": "VASP 6.6.1", "run_in": "revTPSS", "as_run": ["VASP strained the relaxed crystal, in revTPSS."], "by_quantity": ["bulk modulus: revTPSS, Hill's mean"], "in_general": "The cell is strained slightly along each independent direction, its atoms are relaxed, and the elastic constants are read from the stresses, in the ground state's own method and magnetic order. The moduli are Hill's means for a dense polycrystal at 0 K. They say how a perfect crystal gives at first, and nothing of when it yields or breaks. Our DFT code, VASP or ABINIT gives the forces and stresses, and our own scripts fit the constants to them. Outside our DFT code they also relax the atoms, and they correct VASP's stress for its cutoff."}, "notes": ["VASP strained the relaxed crystal, in revTPSS."], "caution": "Some of these results are doubtful; see the notes after them.", "structure": {"cell": {"a": 7.036, "c": 17.485}, "sites": [["K", "3a", 0, 0, 0], ["Al", "9d", 0.5, 0, 0.5], ["H", "18h", 0.1376, 0.8624, 0.5541], ["S", "6c", 0, 0, 0.3019], ["O", "6c", 0, 0, 0.3857], ["O", "18h", 0.1154, 0.8846, 0.7273], ["O", "18h", 0.126, 0.874, 0.1401]], "relaxed_in": "revTPSS", "starting_structure": "a measured one from the Crystallography Open Database"}, "values": {"bulk_modulus_in_GPa": 53, "shear_modulus_in_GPa": 46, "Young's_modulus_in_GPa": 107}, "notes_on_the_results": {"notes": ["Elastic constants in GPa (atoms relaxed under strains of about 1%, x along a and y in the plane of a and b): C₁₁ = 172, C₁₂ = 41.5, C₁₃ = 17.5, C₃₃ = 57.4, C₄₄ = 36.5, C₁₄ = 3.5.", "A polycrystal, by Hill's mean: bulk modulus 53.4 GPa, shear modulus 45.9 GPa, Young's modulus 107 GPa, Poisson's ratio 0.17. The crystal is so anisotropic that the mean is only a rough guide, since Reuss's and Voigt's bounds put the bulk modulus between 45.1 and 61.6 GPa."]}, "run_times": {"this_calculation": ["The learned potential PET-OMat, finite-difference Hessian to precondition DFT's relaxation, 5 runs (26 atoms): 15 s each on 4 vCPUs (AMD EPYC), summing to 75 s.", "VASP, revTPSS relaxation in a fixed cell for the elastic constants, 5 runs (26 atoms, 4×4×4 k-mesh): from 3.0 min (2 steps) to 13 min (6 steps) on 16 vCPUs, summing to 42 min.", "Together these used 11 vCPU-hours."]}}